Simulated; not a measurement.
{"material": "amorphous Ge₁₆As₉P₇Se₆₈", "nominal_atomic_percent": {"As": 9.0, "Ge": 16.0, "P": 7.0, "Se": 68.0}, "how_its_cells_were_made": "A learned potential (a NEP) cooled 6 melts of about 100 atoms (starting temperature 1200 K) at 0.7 K/ps, under 0.3 GPa, and another, PET-MAD, annealed them. VASP, in r²SCAN+rVV10 without spin, then relaxed each glass's atoms and volume at 0 K. The melts were cooled under a load, which was chosen to bring six trial glasses near their measured densities. So fast a quench leaves more disorder than a real glass has, and the composition may really crystallise or unmix.", "cell": "Number 2 of 6. One cell's values scatter about the glass's.", "atoms_in_the_cell": {"As": 9, "Ge": 16, "P": 7, "Se": 68}, "structure": {"method": "A learned potential's quench, last relaxed in r²SCAN+rVV10 by our DFT code.", "cubic_cell_side_angstrom": 14.34, "positions_angstrom": {"As": [[5.0, 13.42, 2.67], [0.76, 6.76, 9.52], [6.96, 13.6, 5.82], [5.53, 6.94, 2.26], [13.37, 8.7, 13.16], [10.66, 1.56, 7.81], [0.97, 2.51, 10.01], [8.47, 8.21, 10.64], [5.61, 12.65, 12.41]], "Ge": [[10.23, 1.63, 13.9], [10.61, 6.28, 8.91], [13.51, 8.6, 2.0], [3.9, 10.95, 8.43], [9.58, 6.83, 13.94], [14.12, 2.56, 6.87], [6.39, 5.4, 5.2], [9.93, 4.93, 5.61], [3.2, 5.28, 11.45], [9.81, 4.43, 11.32], [0.81, 9.48, 7.69], [13.75, 12.06, 12.46], [2.68, 12.62, 11.16], [10.97, 6.12, 2.3], [1.32, 3.49, 13.94], [1.02, 2.97, 3.45]], "P": [[7.55, 0.16, 0.32], [13.64, 11.0, 4.71], [11.58, 10.7, 3.8], [2.15, 0.14, 4.24], [6.83, 2.58, 7.41], [8.92, 12.42, 2.94], [13.49, 1.01, 13.53]], "Se": [[3.59, 4.06, 13.43], [3.23, 2.11, 3.58], [0.59, 4.51, 1.7], [7.56, 10.43, 10.31], [11.78, 5.62, 6.92], [6.92, 3.93, 3.41], [8.37, 10.66, 4.39], [11.07, 12.9, 3.55], [10.42, 2.16, 11.56], [7.12, 1.85, 9.35], [8.27, 2.36, 0.62], [5.56, 11.23, 1.73], [13.1, 13.24, 0.06], [0.38, 7.4, 0.34], [3.39, 7.5, 1.31], [10.9, 13.31, 10.99], [5.63, 1.28, 6.03], [0.47, 13.44, 10.84], [8.37, 6.67, 5.68], [5.25, 6.32, 10.82], [4.28, 8.77, 13.87], [4.95, 12.58, 4.93], [7.98, 0.04, 3.76], [13.9, 8.89, 9.62], [1.49, 1.25, 7.72], [4.75, 6.95, 4.58], [2.62, 13.03, 2.5], [9.83, 13.67, 7.47], [1.96, 11.49, 7.15], [5.86, 7.35, 12.88], [3.43, 12.72, 13.42], [11.72, 5.83, 10.98], [9.59, 8.86, 12.7], [5.26, 9.19, 7.62], [10.32, 10.31, 5.69], [2.75, 4.09, 9.44], [12.18, 2.09, 0.79], [13.29, 9.33, 6.21], [12.21, 1.38, 5.97], [8.22, 5.18, 12.92], [0.81, 10.34, 13.2], [5.61, 4.47, 7.29], [5.23, 4.58, 1.91], [0.62, 10.15, 3.05], [1.84, 7.23, 11.59], [1.25, 1.17, 0.06], [0.02, 0.8, 3.6], [5.4, 12.8, 8.68], [3.15, 10.38, 10.58], [0.39, 4.29, 5.31], [8.94, 7.3, 1.84], [2.22, 7.58, 7.69], [11.63, 5.71, 0.06], [11.96, 9.65, 0.57], [8.84, 2.77, 6.09], [8.77, 4.83, 9.21], [11.8, 13.66, 8.78], [13.41, 3.54, 8.92], [10.14, 8.57, 8.93], [9.62, 13.67, 14.02], [6.89, 11.54, 14.18], [10.72, 4.09, 3.53], [6.35, 0.6, 12.78], [7.27, 10.37, 7.97], [12.54, 7.24, 3.66], [11.79, 11.19, 11.36], [3.84, 14.21, 9.8], [14.22, 4.01, 12.23]]}}, "density": {"method": "The volume that VASP's r²SCAN+rVV10 gave after the learned potential's quench.", "known_error": "It was about 4% under the measured density in 32 chalcogenide glasses and films.", "g_per_cm3": 4.18}, "thermal_conductivity": {"method": "Calculated by the harmonic theory of Allen and Feldman, in r²SCAN+rVV10 without spin, by our plane-wave PAW DFT code. That relaxed the cell's atoms again at its volume, to 0.003 eV/Å, and found its force constants by perturbation theory, at 300 eV and Γ. They were interpolated to 4×4×4 wavevectors, with the long-ranged forces of the Born charges. A mode's diffusivity sums its couplings to the others by the heat flux, and we gave that sum's delta function a Gaussian's standard deviation of 0.41 meV, which is four spacings of the lower half of the modes. The modes have Bose–Einstein statistics, and the structure is frozen at every temperature. Anharmonicity, the long free paths of sound waves, any electrons' heat and a film's interfaces are left out.", "known_error": "It usually reads low, and it failed its check on changes. For about 35 chalcogenide glasses and films at room temperature, it gave a median of about 0.75 of the measured value, and 0.6 to 1.15 for eight in ten. Most bulk selenides read about 0.7, as did Ge₂Sb₂Te₅, the best-measured film, while one laboratory's films and two Te-rich glasses mostly read high. It followed the changes among bulk Ge–Ga–Se glasses, but among like tellurides it did worse than assuming none. Other temperatures are unchecked, and many such glasses soften or crystallise below 600 K.", "at_300_k_w_per_m_k": 0.144, "along_x_y_and_z_at_300_k_w_per_m_k": [0.144, 0.114, 0.173], "by_temperature_w_per_m_k": {"100 K": 0.129, "150 K": 0.137, "200 K": 0.141, "250 K": 0.143, "300 K": 0.144, "400 K": 0.145, "500 K": 0.145, "600 K": 0.146}}, "dielectric_response": {"method": "Perturbation theory in r²SCAN+rVV10 by our DFT code, on one shifted k-point, with the ions' part from the harmonic modes at Γ. One soft mode can dominate that part in a cell.", "known_error": "These weren't checked against measurements, and defect levels in a quenched cell's gap can inflate them. In 99 chalcogenide cells the electronic constant was a median 6% above that of a method in VASP, and the static one 9%.", "electronic_dielectric_constant": 6.96, "static_dielectric_constant": 10.2, "mean_born_charges_e": {"As": 1.75, "Ge": 2.5, "P": 1.36, "Se": -0.96}}, "run_times": ["r²SCAN+rVV10 relaxation, perturbation theory with a field and Allen–Feldman sums in our DFT code (100 atoms): 968 s on 16 vCPUs (AMD EPYC)."]}